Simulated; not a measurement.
{"conductor": "CuAl2 (θ phase)", "boundary": "(112)[1-10] symmetric tilt boundary", "disorientation_deg": 59, "guest": "W in place of Cu", "series": ["The resistance that guests add to the (112)[1-10] symmetric tilt boundary of CuAl2 (θ phase)", "The resistance that W adds to conductors' grain boundaries"], "method": "Landauer transmission at zero bias between two semi-infinite perfect crystals, from plane-wave PAW DFT in our DFT code, in r²SCAN, PBEsol and LAK (the meta-GGA of Lebeda, Aschebrock and Kümmel), all on one structure. The junction's potential comes from a slab of 275 atoms, with about 15 Å or more of each crystal, k-points that span 38 Å or more, a Gaussian smearing of 0.1 eV and no search for lower electronic states. Each crystal's potential comes from a bulk run of its own. The plane waves fade out smoothly around 450 eV in r²SCAN, 360 eV in PBEsol and 570 eV in LAK. The conductance per area, G, is averaged over the electrons' energies at 300 K, with the atoms at rest, and is summed over 402 inequivalent k-points in r²SCAN, which the program refined. With G₁ and G₂ the perfect crystals' ballistic conductances, the specific resistance is 1/G − (1/G₁ + 1/G₂)/2, a formula that takes the arriving electrons' directions to be randomised. 1 fΩ m² is 10⁻¹⁵ Ω m². Those sizes and methods are of the cell with 1.21 guests per nm². The clean boundary has the same cutoffs, in its own repeat.", "structure_found_by": "The clean boundary is flat, ordered and at 0 K. 14,672 trials on interatomic potentials, ranked by the learned potential PET-MAD, proposed its forms, at the crystal's own composition. r²SCAN relaxed the best in a periodic bicrystal, whose boundaries are about 12 Å apart, and this is the lowest that ended soundly, or the simplest that ties with it. It was then set between two perfect crystals at r²SCAN's lattice, which were held at the offset of that bicrystal's grains, and r²SCAN relaxed the 18 Å between them again, in a slab with about 7 Å or more of each. At 1.21 guests per nm², a learned potential proposed the guest's sites, r²SCAN relaxed 10 of them, and the lowest sound one was taken. Every cell was relaxed as a bicrystal with guests at one of its two boundaries, whose grains could part and slide, and then between perfect crystals as the clean one was. The guests are an ordered array, and not a random one. The dilute guest had no moment over 0.1 μB, so no cell has spin.", "tests": "On 15 ordered grain boundaries in 11 conductors, 25 Å of each crystal in the slab changed the resistance by at most 0.5%. Relaxing a region about 10 Å thicker around each of those boundaries changed its resistance by at most 2%. As a second code, SIESTA with TBtrans repeated 200 of our smaller ordered boundaries in PBEsol, on the same structures and by the same formula. Of those, 95 had a guest, and 183 were drawn at random. It gave no result on 2 more. Our DFT code's whole resistance differed from SIESTA's by a median 1.3%, and by at most 20%. In seven null tests, in which the guest was the host's own atom in a shaken supercell, the resistance came within 1.5% of the clean boundary's, and our margin for a real change is twice that. Without the refined run, what the guests add in the main method moved by a median 0.2% of the clean boundary's resistance, and by at most 3%, in 51 cells of 19 cases. A null test at copper's coherent twin was then 3.6% off, so without that run the margin is 7% at a boundary that reflects under a tenth.", "lab_check": "We found no usable measurement of what a known amount of an impurity adds to a boundary's resistance. On elemental metals' clean boundaries this method missed its lab check, as in earlier studies, since real polycrystals resisted up to several times as much.", "doubts": ["Some of these results are doubtful; see the notes after them."], "the_dilute_site": {"about": "In r²SCAN, PBEsol and RPBE, on r²SCAN's structures, scaled to each method's lattice, at a fixed length and at 0 K. A negative energy favours the boundary over the guest's lowest such site in the bulk. In 20 tests, twice the area moved such an energy by about 0.04 eV on average (3 to 6% of the mean size), and by 0.2 eV at most. The lab check above isn't of these energies.", "sort": "in place of Cu", "distance_from_the_boundary's_plane_A": 0.02, "segregation_energy_eV": {"r²SCAN": -1.02, "PBEsol": -0.85, "RPBE": -0.71}}, "by_coverage": [{"guests_per_nm2": 1.21, "guests'_spacing_along_their_rows_and_between_those_A": [9.8, 8.5], "doubts": ["Some of these results are doubtful; see the notes after them."], "results": {"r²SCAN": {"specific_resistance_fOhm_m2": 0.913, "conductance_per_fOhm_m2": 0.5212, "perfect_crystal's_ballistic_conductance_per_fOhm_m2": 0.995, "percent_of_channels_reflected": 47.6, "program's_estimate_of_the_k_sum's_error_in_the_conductance_percent": 0.9}, "PBEsol": {"specific_resistance_fOhm_m2": 0.843, "conductance_per_fOhm_m2": 0.5506, "perfect_crystal's_ballistic_conductance_per_fOhm_m2": 1.03, "percent_of_channels_reflected": 46.4, "program's_estimate_of_the_k_sum's_error_in_the_conductance_percent": 0.9}, "LAK": {"specific_resistance_fOhm_m2": 0.939, "conductance_per_fOhm_m2": 0.5088, "perfect_crystal's_ballistic_conductance_per_fOhm_m2": 0.975, "percent_of_channels_reflected": 47.8, "program's_estimate_of_the_k_sum's_error_in_the_conductance_percent": 0.9}}, "clean_boundary's_specific_resistance_fOhm_m2": {"r²SCAN": 0.588, "PBEsol": 0.516, "LAK": 0.612}, "added_resistance_fOhm_m2": {"r²SCAN": 0.325, "PBEsol": 0.327, "LAK": 0.327}, "added_as_percent_of_the_clean": {"r²SCAN": 55, "PBEsol": 63, "LAK": 53}, "agreement": "All 3 methods with a value have it raise the resistance, by 53% to 63%.", "in_r²SCAN": {"guest's_neighbours_within_1.25_times_its_shortest_bonds_A": {"Al": [2.57, 2.65, 2.66, 2.67, 2.68, 2.74, 2.76, 2.86, 2.92, 3.24], "Cu": [2.65, 2.97, 3.03]}, "widening_over_the_clean_boundary_A": 0.06, "grains'_slide_from_the_start_A": 0.14, "largest_change_in_a_distance_under_3.5_A_from_the_start_A": 0.08, "guest's_Bader_charge_e": "left out, as the program doubted its basins"}, "notes_on_the_results": {"doubts": ["In r²SCAN and PBEsol and LAK this cell or the clean one lacks the second, refined self-consistent run, so their difference is less sure."]}}], "the_boundary": {"about": "In r²SCAN, for the clean boundary in the periodic bicrystal. A bond joins unlike atoms within 3.2 Å. An atom is disturbed if its neighbours lie, as a root mean square, over a tenth of the shortest bond from their places in either grain. So small an energy is sensitive to the k-points. ", "lattice_constants_A": [6.001, 6.001, 4.8], "energy_J_m2": 0.232, "excess_volume_A3_per_A2": 0.06, "repeat's_area_A2": 82.8, "the_boundary's_plane_is": "no mirror or glide plane", "disturbed_atoms_per_nm2": 41.1, "net_bonds_missing_per_nm2": -7.3, "shortest_distances_A": {"bicrystal": {"Al–Al": 2.61, "Al–Cu": 2.39, "Cu–Cu": 2.39}, "bulk": {"Al–Al": 2.7, "Al–Cu": 2.56, "Cu–Cu": 2.4}}}, "structure_at_1.21_guests_per_nm2": {"guest's_place_among_the_atoms_between_counted_from_0": 50, "repeat_in_the_plane_A": [[8.4873, 4.8752, 0.0], [0.0, 9.7504, 0.0]], "lower_crystal": {"fills_the_heights_below_A": 3.461, "vectors_A": [[0.0, 4.8752, 0.0], [-8.4873, 0.0, 0.0], [4.2436, -1.1814, 2.089]], "atoms_A": [["Cu", 3.225, 4.829, 5.883], ["Cu", 3.225, 3.648, 7.972], ["Al", 1.103, 8.443, 6.548], ["Al", 5.347, 4.909, 7.307], ["Al", 3.995, 7.267, 5.883], ["Al", 2.455, 6.085, 7.972]]}, "atoms_between_A": [["Cu", 3.225, 10.89, 3.789], ["Al", 2.463, 3.579, 3.791], ["Cu", 3.227, 6.011, 3.792], ["Al", 2.458, 8.446, 3.785], ["Cu", 7.468, 10.896, 3.781], ["Al", 8.24, 13.333, 3.774], ["Cu", 7.474, 6.021, 3.775], ["Al", 8.245, 8.46, 3.77], ["Al", 5.349, 4.758, 4.453], ["Al", 5.34, 9.631, 4.447], ["Al", 1.113, 6.109, 5.208], ["Al", 1.107, 1.235, 5.214], ["Cu", 7.472, 9.742, 5.853], ["Al", 6.697, 12.17, 5.869], ["Cu", 7.466, 4.85, 5.851], ["Al", 6.702, 7.293, 5.846], ["Cu", 3.233, 4.837, 5.894], ["Al", 3.982, 7.271, 5.891], ["Cu", 3.218, 9.699, 5.873], ["Al", 3.986, 2.395, 5.885], ["Al", 1.089, 8.457, 6.516], ["Al", 1.115, 3.592, 6.514], ["Al", 5.321, 9.803, 7.267], ["Al", 5.36, 4.922, 7.298], ["Al", 8.279, 6.161, 7.882], ["Cu", 7.474, 8.563, 7.904], ["Al", 2.43, 10.971, 7.934], ["Cu", 7.487, 13.41, 7.951], ["Al", 8.248, 11.034, 7.969], ["Cu", 3.187, 8.508, 7.981], ["Al", 2.438, 6.079, 7.987], ["Cu", 3.226, 3.646, 8.004], ["Al", 5.341, 12.146, 8.594], ["Al", 5.33, 7.282, 8.597], ["Al", 1.097, 3.839, 9.363], ["Al", 1.075, 8.647, 9.38], ["Al", 6.65, 9.84, 9.838], ["Al", 6.851, 5.034, 9.866], ["Al", 4.038, 4.827, 10.04], ["Cu", 7.474, 7.437, 10.044], ["Al", 3.792, 9.691, 10.057], ["Cu", 3.141, 2.382, 10.101], ["Cu", 3.185, 7.25, 10.116], ["Cu", 7.343, 12.224, 10.222], ["Al", 1.057, 6.214, 11.015], ["Al", 1.074, 1.418, 11.07], ["Al", 5.406, 6.824, 11.322], ["Al", 5.142, 11.496, 11.397], ["Al", 8.378, 8.755, 11.88], ["Al", 8.453, 13.677, 11.903], ["W", 5.809, 4.217, 12.066], ["Cu", 5.911, 9.192, 12.134], ["Cu", 3.277, 5.859, 12.299], ["Al", 3.058, 8.32, 12.321], ["Al", 3.063, 3.271, 12.405], ["Al", 7.311, 11.223, 12.912], ["Al", 7.233, 6.122, 13.298], ["Cu", 0.906, 2.479, 13.61], ["Cu", 0.974, 7.359, 13.643], ["Cu", 5.067, 7.382, 13.731], ["Cu", 5.051, 12.171, 13.863], ["Al", 1.541, 4.955, 13.883], ["Al", 1.616, 9.866, 13.892], ["Al", 4.321, 9.88, 14.019], ["Al", 4.397, 4.926, 14.207], ["Al", 7.163, 8.703, 14.48], ["Al", 7.141, 13.46, 14.542], ["Al", 2.988, 7.259, 15.199], ["Al", 2.936, 2.411, 15.209], ["Al", 0.082, 6.127, 15.861], ["Cu", 0.825, 8.514, 15.858], ["Cu", 0.804, 3.65, 15.873], ["Al", 0.077, 1.24, 15.886], ["Cu", 5.065, 8.526, 15.951], ["Al", 5.888, 10.989, 15.99], ["Al", 5.899, 6.162, 16.052], ["Cu", 5.083, 3.605, 16.066], ["Al", 2.941, 9.807, 16.601], ["Al", 2.945, 4.943, 16.616], ["Al", 7.193, 8.457, 17.348], ["Al", 7.212, 13.315, 17.385], ["Cu", 0.821, 9.712, 17.984], ["Cu", 0.821, 4.826, 17.997], ["Al", 1.567, 7.269, 17.992], ["Al", 1.58, 2.396, 17.993], ["Al", 4.271, 7.28, 18.036], ["Cu", 5.068, 9.712, 18.039], ["Cu", 5.059, 4.841, 18.081], ["Al", 4.272, 12.137, 18.077], ["Al", 7.189, 10.968, 18.68], ["Al", 7.185, 6.099, 18.696], ["Al", 2.928, 4.745, 19.459], ["Al", 2.932, 9.625, 19.433], ["Cu", 5.052, 6.018, 20.128], ["Al", 5.841, 3.571, 20.144], ["Cu", 5.065, 10.877, 20.12], ["Al", 5.831, 8.439, 20.121], ["Cu", 0.812, 6.0, 20.098], ["Al", 0.048, 3.56, 20.101], ["Cu", 0.811, 1.124, 20.1], ["Al", 0.055, 8.441, 20.099], ["Al", 2.932, 2.364, 20.798], ["Al", 2.928, 7.264, 20.797]], "upper_crystal": {"fills_the_heights_above_A": 21.153, "vectors_A": [[0.0, -4.8752, 0.0], [8.4873, 0.0, 0.0], [-4.2436, 1.1814, 2.089]], "atoms_A": [["Cu", 5.055, 14.565, 18.02], ["Cu", 5.055, 15.746, 20.109], ["Al", 7.177, 10.951, 18.685], ["Al", 2.933, 14.485, 19.444], ["Al", 4.285, 12.127, 18.02], ["Al", 5.826, 13.309, 20.109]]}}, "notes_on_the_results": {"doubts": ["Its disturbed atoms lie in separate layers, or spread over more than 9 Å, so it may include a fault beside the named boundary, and its values are those of the whole.", "Few or none of the search's random starts led straight to this form, so a lower one may well exist."]}, "run_times": ["r²SCAN relaxation between two leads, in our DFT code (179 atoms): 13 s on one H200.", "r²SCAN relaxation of a bicrystal and its third vector, in our DFT code, 2 runs (138 atoms): 86 to 87 s each on 32 vCPUs (AMD EPYC 9755, Intel Xeon).", "r²SCAN relaxation between two leads, in our DFT code (179 atoms): 253 s on 32 vCPUs (Intel Xeon).", "r²SCAN transmission in our DFT code (275 atoms): 274 s on one H100.", "PBEsol transmission in our DFT code, 2 runs (275 atoms): 208 to 301 s each on one H100.", "LAK transmission in our DFT code, 2 runs (275 atoms): 305 to 427 s each on one H100.", "r²SCAN transmission in our DFT code (275 atoms): 11,443 s on 32 vCPUs (Intel Xeon)."]}